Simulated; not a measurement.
{"formula": "Tl3ThNp2Te6", "space_group": "C2/m", "property": "relaxed structure and formation energy", "method": {"name": "r²SCAN+rVV10", "program": "dft", "known_error": "On compounds of Pa to Cm in our tests, with or without rVV10, it missed over 50 measured formation enthalpies by 0.07 to 0.08 eV per atom and 147 volumes by 2.2% on average."}, "notes": ["A learned potential took the relaxation's first steps, and DFT finished it. No distortion of lower symmetry was looked for, except any that an order of spins or orbitals brings, so the crystal may be unstable against one.", "The values with spin–orbit coupling rest on a further run, with no atom moved and the spins started along c. All the others leave it out. With Pa to Cm we haven't tested the coupling's effect on the formation energy against measurement, and it can differ much between functionals and between programs.", "The hull is built from a list of measured and predicted phases of these elements, in the same method. Most of those were relaxed by a learned potential and then loosely by DFT, which in a few left the potential's cell as it was.", "In our tests the cohesive energies of Th to Cm missed by up to 1 eV per atom.", "Without spin–orbit coupling, which lowers free atoms of Tl, Pb, Bi and Po, the cohesive energy is too high.", "The states at the Fermi level are averaged over about 0.1 eV.", "A label such as Tl1 counts that element's sites, in the structure's order.", "The formation energy is relative to hcp Tl, fcc Th, α-Np and trigonal Te.", "Our list of phases has no other structure of this formula, so none was compared.", "A partly filled 5f shell has several states in r²SCAN, and a calculation can end in one that is up to 0.1 eV per atom above the lowest, with another gap and another ranking of the magnetic orders. In our tests, r²SCAN's volumes for metals with moments on uranium, plutonium or americium ran from 6% too small to 15% too large.", "The moments on neptunium are the spins alone, without the orbital moment, which opposes the spin and is usually as large or larger. The real moments on neptunium, and their order, may be quite different, and in many such metals they vanish.", "Thorium and neptunium have no stable isotopes, so this crystal is radioactive.", "r²SCAN+rVV10 can give a metal moments that are too large, or that the real one lacks, and can choose the wrong order."], "caution": "Some of these results are doubtful; see the notes after them.", "structure": {"cell": {"a": 7.738, "b": 13.396, "c": 8.583, "beta": 107.47}, "sites": [["Tl", "2a", 0, 0, 0], ["Tl", "4g", 0, 0.3323, 0], ["Th", "2d", 0, 0.5, 0.5], ["Np", "4h", 0, 0.1663, 0.5], ["Te", "4i", 0.244, 0, 0.7245], ["Te", "8j", 0.24, 0.3344, 0.7235]], "relaxed_in": "r²SCAN+rVV10", "before_relaxation": {"source": "a calculated one from the Alexandria database", "space_group": "C2/m", "cell": {"a": 7.795, "b": 13.5, "c": 8.646, "beta": 107.48}, "sites": [["Tl", "2a", 0, 0, 0], ["Tl", "4g", 0, 0.3329, 0], ["Th", "2d", 0, 0.5, 0.5], ["Np", "4h", 0, 0.1666, 0.5], ["Te", "4i", 0.24, 0, 0.7182], ["Te", "8j", 0.239, 0.3336, 0.7179]]}}, "values": {"formation_energy_eV_per_atom": -0.997, "energy_above_hull_meV_per_atom": 41, "cohesive_energy_eV_per_atom": 4.19, "band_gap_eV": 0.0, "states_at_fermi_level_per_eV_per_atom": 0.35, "unenhanced_sommerfeld_coefficient_mJ_per_K2_per_mol_of_atoms": 0.82, "density_g_per_cm3": 8.16, "volume_Å3_per_atom": 35.36, "magnetic_order": "antiferromagnetic", "kind_of_order_is_decided_in_this_method": false, "net_moment_μB_per_formula_unit": 0.0, "formation_energy_with_spin_orbit_eV_per_atom": -0.928, "band_gap_with_spin_orbit_eV": 0.0, "states_at_fermi_level_with_spin_orbit_per_eV_per_atom": 0.36, "dimensions_of_bonding": 3, "is_polar": false, "nearest_neighbours_Å": {"Th–Te": 3.15, "Np–Te": 3.17, "Tl–Te": 3.42}, "neighbours": {"Tl1": "6 Te (4 at 3.43 and 2 at 3.44 Å) [TlTe₆ octahedron, angles 81 to 99°]", "Tl2": "6 Te (2 at 3.42 and 4 at 3.43 Å) [TlTe₆ octahedron, angles 81 to 99°]", "Th": "6 Te at 3.15 Å [ThTe₆ octahedron]", "Np": "6 Te at 3.17 Å [NpTe₆ octahedron]", "Te1": "1 Th at 3.15 Å, 2 Np at 3.17 Å and 3 Tl (2 at 3.43 and 1 at 3.44 Å)", "Te2": "1 Th at 3.15 Å, 2 Np at 3.17 Å and 3 Tl (1 at 3.42 and 2 at 3.43 Å)"}, "lowest_mixture_of_other_formulas": [{"formula": "TlNpTe2", "space_group": "R-3m", "share_of_atoms": 0.667, "formation_energy_eV_per_atom": -1.017, "structure_is_from": "OQMD"}, {"formula": "Th7Te12", "space_group": "P-6", "share_of_atoms": 0.176, "formation_energy_eV_per_atom": -1.46, "structure_is_from": "the Materials Project"}, {"formula": "Tl2ThTe3", "space_group": "C2/m", "share_of_atoms": 0.111, "formation_energy_eV_per_atom": -0.927, "structure_is_from": "Alexandria"}, {"formula": "Tl", "share_of_atoms": 0.046}], "energy_above_that_mixture_meV_per_atom": 41}, "notes_on_the_results": {"notes": ["Through its 6 Te, each Tl shares edges with 6 Tl, 2 Th and 4 Np, and corners with 2 Th and 4 Np. Through its 6 Te, Th shares edges with 6 Tl and 6 Np, and corners with 6 Tl. Through its 6 Te, Np shares edges with 6 Tl, 3 Th and 3 Np, and corners with 6 Tl.", "The magnetic order is undecided, since the lowest states are too close to rank with confidence.", "Its Fermi level lies about 0.4 eV above a gap of about 0.8 eV, with 2 electrons between them for every 24 atoms. DFT can miss strong correlation in the 5f bands of neptunium, so the real states at the Fermi level may be quite different."]}, "run_times": {"relaxation_and_ground_state": ["The learned potential PET-OMat, first guess at the structure, which DFT may not use (12 atoms): 9 s on 4 vCPUs (Intel Xeon).", "r²SCAN+rVV10 single point (12 atoms, 3×3×3 k-mesh, spin-polarised): 2.4 min on 4 vCPUs (Intel Xeon).", "r²SCAN+rVV10 single point, 15 runs (spin-polarised, light settings): from 52 s (12 atoms, 160 k-points) to 3.8 min (48 atoms, 40 k-points) on 16 vCPUs, summing to 30 min.", "r²SCAN+rVV10 relaxation, with its SCF unconverged, 4 runs (spin-polarised): from 7.0 min (12 atoms, 100 k-points, 2 steps) to 20 min (12 atoms, 245 k-points, 3 steps) on 16 vCPUs (Intel Xeon), summing to 52 min.", "r²SCAN+rVV10 relaxation, 4 runs (spin-polarised): from 16 min (12 atoms, 240 k-points, 4 steps) to 40 min (24 atoms, 120 k-points, 4 steps) on 32 vCPUs (Intel Xeon), summing to 91 min.", "r²SCAN+rVV10 single point with band energies, with its SCF unconverged, 2 runs (24 atoms, 120 k-points, bands at 100 k-points, spin-polarised): 16 to 22 min each on 16 vCPUs (Intel Xeon).", "r²SCAN+rVV10 single point with band energies (24 atoms, 120 k-points, bands at 100 k-points, spin-polarised): 16 min on 16 vCPUs (Intel Xeon).", "r²SCAN+rVV10 single point with band energies, 2 runs (24 atoms, 120 k-points, bands at 100 k-points, spin-polarised): 22 to 30 min each on 32 vCPUs (Intel Xeon).", "r²SCAN+rVV10 single point with density of states (24 atoms, 30 k-points, 240-point k-mesh for the density of states, spin-polarised): 16 min on 16 vCPUs (Intel Xeon).", "r²SCAN+rVV10+SOC single point with density of states (24 atoms, 30 k-points, 240-point k-mesh for the density of states): 2.3 h on 16 vCPUs (Intel Xeon).", "Together these used 154 vCPU-hours."]}}